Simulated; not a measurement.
{"formula": "Hf4Ru5In", "space_group": "P4/mmm", "property": "orbital make-up of the electronic states", "method": {"name": "r²SCAN, with Löwdin's projections of the states", "program": "our DFT code", "known_error": "In our tests on 61 crystals, our DFT code and VASP agreed within 0.05 eV on a centre and 1 point on a share nine times in ten, but another choice of orbitals often changes a share by 10 to 60% of itself, and typically moves a centre by 0.1 eV, or by 0.3 for an early metal's d and 0.7 for a metal's p."}, "notes": ["Our DFT code projects the states on free atoms' orbitals, made orthogonal by Löwdin's method, and our own script averages over energy, so counts and shares are approximate.", "A shell's centre is the mean energy of the middle 80% of its filled states, over all its element's atoms, and its marks are the means around their 10% and 90% points. Its count includes its share of the bonds, so a formally empty shell has one too.", "Energies are from the Fermi level, and states are counted down to −12 eV, or −17 for Hf 5d, In 5s and In 5p. A shell may have gaps between its marks, so its centre is a mean and needn't be a level. Weight in a distant band can pull a mark far out, and the centre too.", "Densities of states are of both spins, and are converged to about 5%, except beside narrow peaks and in dips. Those at the Fermi level are averaged over about 0.1 eV, so beside a steep edge they take in its tail.", "The rest of the states lies in shells that aren't named, such as most elements' outer s, or in no orbital, as between the atoms. Most metals' empty p shells aren't projected on, so their neighbours' counts and shares take in part of that weight.", "These states are calculated without spin–orbit coupling, which would split Hf 5d and In 5p."], "structure": {"cell": {"a": 3.234, "c": 16.04}, "sites": [["Hf", "2g", 0, 0, 0.1014], ["Hf", "2g", 0, 0, 0.3043], ["Ru", "1c", 0.5, 0.5, 0], ["Ru", "2h", 0.5, 0.5, 0.1991], ["Ru", "2h", 0.5, 0.5, 0.3971], ["In", "1b", 0, 0, 0.5]], "relaxed_in": "r²SCAN", "starting_structure": "a calculated one from the Open Quantum Materials Database"}, "values": {"filled_shells": {"Hf 5d": {"electrons_per_atom": 2.8, "centre_eV": -2.75, "lower_mark_eV": -4.4, "upper_mark_eV": -1.0}, "Ru 4d": {"electrons_per_atom": 7.4, "centre_eV": -2.38, "lower_mark_eV": -4.1, "upper_mark_eV": -1.0}, "In 5s": {"electrons_per_atom": 1.0, "centre_eV": -6.45, "lower_mark_eV": -8.5, "upper_mark_eV": -2.8}, "In 5p": {"electrons_per_atom": 2.1, "centre_eV": -3.44, "lower_mark_eV": -6.8, "upper_mark_eV": -0.9}}, "states_at_the_fermi_level_per_eV_per_atom": 0.21, "mean_states_per_eV_per_atom_in_ranges_from_the_fermi_level": {"−1.5 to 0 eV": 0.84, "−0.3 to 0 eV": 0.29, "0 to 0.3 eV": 0.17, "0 to 1.5 eV": 0.42}, "shares_at_the_fermi_level_percent": {"Ru 4d": 44, "Hf 5d": 22, "In 5p": 9, "the rest": 25}, "states_at_the_fermi_level_per_eV_per_atom_of_its_element": {"Hf 5d": 0.11, "Ru 4d": 0.18, "In 5s": 0.005, "In 5p": 0.18}}, "ground_state": {"method": "r²SCAN", "program": "our DFT code", "energy_above_hull_meV_per_atom": 12, "magnetic_order": "none"}, "notes_on_the_results": {"notes": ["Within 1.5 eV of the Fermi level the density of states, per eV and atom and averaged over about 0.1 eV, is highest (1.49) at the lower end of that range. Within 1.5 eV of the Fermi level it is lowest (0.14) at +0.40 eV."]}, "run_times": {"this_property": ["Our DFT code, r²SCAN single point with density of states (10 atoms, 363 k-points, 1,600-point k-mesh for the density of states): 23 s on 16 vCPUs (AMD EPYC)."]}}